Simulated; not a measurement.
{"formula": "NbV2Sb", "space_group": "Ama2", "property": "magnetic ordering temperature, exchange couplings and magnons", "method": {"name": "r²SCAN linear response, with a classical Monte Carlo", "program": "The DFT code and UppASD 6.0.2"}, "notes": ["The spins are turned slightly, with all the electrons free to relax, and the energy is mapped on E = −Σ J e·e over pairs of unit vectors, so a positive J favours parallel spins.", "The response is on a k-mesh of 686 points, with 92 empty bands and a smearing of 0.1 eV.", "The model leaves out anisotropy, which can hold a collinear order against a small gain.", "The Curie–Weiss temperature is much rougher than an ordering temperature, and can have the wrong sign where couplings compete.", "A coupling's neighbours are the number of such pairs that an atom of its first site has, on average.", "An element's sites are numbered as they come in the structure.", "The values leave out spin–orbit coupling."], "caution": "Some of these results are doubtful; see the notes after them.", "structure": {"cell": {"a": 5.037, "b": 7.113, "c": 7.182}, "sites": [["Nb", "4b", 0.25, 0.1239, 0], ["V", "4a", 0, 0, 0.3652], ["V", "4b", 0.25, 0.3702, 0.2532], ["Sb", "4b", 0.25, 0.2369, 0.6216]], "relaxed_in": "r²SCAN", "starting_structure": "a calculated one from the Open Quantum Materials Database"}, "values": {"neel_temperature_K": null, "mean_field_temperature_K": null, "curie_weiss_temperature_K": -25, "model_keeps_the_order": false, "magnon_bandwidth_meV": null, "mean_spins_within_spheres_μB": {"V1": 0.53}, "chief_couplings": [{"pair": "V1–V1", "distance_Å": 2.52, "neighbours": 2, "spins": "opposed", "J_meV": -17.4}, {"pair": "V1–V1", "distance_Å": 5.04, "neighbours": 2, "spins": "parallel", "J_meV": 2.9}, {"pair": "V1–V1", "distance_Å": 5.05, "neighbours": 4, "spins": "parallel", "J_meV": 1.4}, {"pair": "V1–V1", "distance_Å": 5.65, "neighbours": 8, "spins": "opposed", "J_meV": 1.2}, {"pair": "V1–V1", "distance_Å": 7.14, "neighbours": 8, "spins": "parallel", "J_meV": 0.41}, {"pair": "V1–V1", "distance_Å": 7.55, "neighbours": 2, "spins": "opposed", "J_meV": -1.0}, {"pair": "V1–V1", "distance_Å": 7.55, "neighbours": 4, "spins": "opposed", "J_meV": 0.2}]}, "ground_state": {"method": "r²SCAN", "program": "dft", "energy_above_hull_meV_per_atom": 48, "magnetic_order": "antiferromagnetic", "kind_of_order_is_decided_in_this_method": false}, "notes_on_the_results": {"notes": ["With all its spins parallel, the crystal lies 1.7 meV per spin above this order in r²SCAN, which is far less than in the model. So its spins don't follow the model, and none of these values can be relied on.", "In this calculation it is a metal.", "All of one atom's couplings add up to: V1 +44.3 meV. In such a sum each counts as positive where it favours this order. The model fades them out between 7 and 14 Å, and each sum is of the faded ones, though the chief couplings are given whole. In the model, parallel spins lie 25 meV per spin above this order, with the structure held.", "Cooled in UppASD, the model ends in another collinear order, 0.11 meV per spin below this order. That gain is 0.5% of the cooled state's energy. In that state the V1–V1 pairs at 5.05 Å that are parallel in this order have a mean cosine of −1.00, and the V1–V1 pairs at 5.65 Å that are opposed in this order have a mean cosine of +1.00.", "In a classical Monte Carlo (UppASD) the cooled state orders at 54 K, against 172 K in mean field. Since that state isn't the collinear order that was calculated, neither of its temperatures is given as a value. Couplings from small turns may not hold so far from the calculated order, so they suggest only that turning some spins would lower it. Moments this small change their size as they turn, which the model leaves out, so the temperatures may be wrong by a factor of two or more.", "The remaining notes are on the crystal's structure and ground state.", "The magnetic order is undecided, since the lowest states are too close to rank with confidence. DFT often gives a metal weak moments that the real one lacks, so this one's may not be real."]}, "run_times": {"this_property": ["r²SCAN single point (8 atoms, 108 k-points, spin-polarised, light settings): 20 s on 4 vCPUs (AMD EPYC).", "r²SCAN single point with exchange couplings (8 atoms, 686 k-points, spin-polarised): 26 min on 16 vCPUs (AMD EPYC).", "UppASD, classical Heisenberg Monte Carlo temperature scan with the model's ground state (2 spins and 174 couplings per cell, supercells of some thousands of spins): 42 s on 16 vCPUs (AMD EPYC).", "Together these used 7.1 vCPU-hours."]}}